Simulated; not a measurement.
{"reaction": "SnMe3F → SnMe3 + F", "what": "Loss of F from fluorotrimethyltin as a radical, in the gas", "ligands": {"Me": "methyl"}, "about": "Each species is calculated as one uncharged molecule in vacuum, in its lowest form found, whatever its form in a real solid, liquid or vapour. Molecules are chosen to fill series, and some have never been made.", "series": ["Loss of F from MMe3F as a radical, in the gas", "Loss of X from SnMe3X as a radical, in the gas", "Loss of F from SnFZ3 as a radical, in the gas", "Loss of F from SnFₙMe₄₋ₙ as a radical, in the gas"], "method": {"program": "The DFT code, in Gaussian basis sets, with all electrons and scalar relativity (X2C).", "structures": "Shapes, conformers and spins were searched with the learned potential OrbMol-v2. The lowest few of each spin were then relaxed in PBE0-D3(BJ), which also gave the harmonic vibrations. That used x2c-TZVPPall on C and H, and the energies' basis on other atoms.", "energies": "Single points on those structures, each with a search for lower electronic states, in x2c-TZVPPall (quadruple zeta from K on) with added diffuse functions, and with no counterpoise correction. Open shells are unrestricted, and so is a singlet where that lowers it. Each species has the spin that is lowest in ωB97M-V, which is the main method. ωB97M(2) is a double hybrid.", "CCSD(T)": "On restricted Hartree–Fock orbitals, in x2c-TZVPPall, plus MP2's change on going to x2c-QZVPPall with added diffuse functions. Hf to Hg instead have cc-pwCVTZ-PP and cc-pwCVQZ-PP, with core potentials. The valence is correlated, with any shells just under it, and the rest is frozen. It isn't extrapolated to a complete basis.", "thermal_terms": "An ideal gas at 1 bar, of rigid rotors with PBE0-D3(BJ)'s unscaled harmonic vibrations. The entropy of modes under about 100 cm⁻¹ is damped by Grimme's formula. Only one conformer counts, so entropies and free energies of floppy molecules are rough. All the methods share these terms, and the spin–orbit shift.", "charges_and_bond_orders": "Intrinsic charges and spin populations come from the DFT code's own form of intrinsic atomic orbitals, and bond orders are Wiberg–Mayer indices in similar orbitals.", "spin_orbit_coupling": "Its shift is that of self-consistent two-component PBE0, in a triple-zeta basis with spin–orbit core potentials on heavy atoms. A light degenerate radical has its first-order lowering instead, and a free F, Cl or Br atom has its hydride's shift plus that lowering (an atom's from the DFT code's built-in PBE atom)."}, "check_against_measurements": "On 36 measured main-group bond enthalpies (nearly all to H, halogens or alkyls, and none of them to Ga or In), ωB97M-V is off by a mean of 10 kJ/mol (3.1%), and passes the marks that were set beforehand. Its changes between like molecules are 18% off, and 40 of the 40 clear ones have the right sign. The other methods' mean errors are PBE0-D3(BJ) 4.7% on 39, r²SCAN-D4 5.4% on 39, ωB97M(2) 3.3%, CCSD(T) 3.3% on 38. Cases that the two ωB97M functionals were probably fitted to don't count for those.", "check_of_the_search": "Of 139 random reactions that were searched again, with 2.5 times the effort and other random starts, 0 of 263 species and 2 of 32 saddles came out over 4 kJ/mol lower. The largest fall in a barrier was 41 kJ/mol (13%). The reaction enthalpies moved by a mean of 0.1 kJ/mol (0.04%). That leaves out 1 whose repeat hadn't ended.", "products_less_reactants": {"enthalpy_at_298_K_kJ_per_mol": {"ωB97M-V": 519.2, "PBE0-D3(BJ)": 504.8, "r²SCAN-D4": 514.1, "ωB97M(2)": 520.2, "CCSD(T)": 518.3}, "agreement": "The 5 values agree on its sign. They span 15 kJ/mol, or 3% of ωB97M-V's.", "its_parts_kJ_per_mol": {"ωB97M-V electronic energy": 526.2, "spin–orbit shift": -2.1, "PBE0-D3(BJ) zero-point energy": -7.7, "heating to 298 K": 2.8}, "PBE0-D3(BJ)_entropy_at_298_K_J_per_mol_K": 135, "ωB97M-V_Gibbs_energy_at_1_bar_kJ_per_mol": {"298 K": 479, "500 K": 450, "700 K": 422}, "D3(BJ)_dispersion's_part_of_PBE0's_value_kJ_per_mol": 1.4}, "the_broken_bond_in_PBE0-D3(BJ)": {"ligand": "F", "distances_Å": {"Sn–F": 1.945}, "bond_order": 0.57, "relaxed_force_constant_N_per_m": 328, "ligand's_intrinsic_charge_e": -0.63, "ligand's_Bader_charge_e": -0.76, "electronic_energy_to_part_the_unrelaxed_fragments_kJ_per_mol": 524, "their_relaxation_afterwards_kJ_per_mol": {"the rest": -13, "the ligand": 0}}, "ceilings_on_the_rate": {"method": "A rough ceiling, as no path was searched: the equilibrium constant, times the rate at which the two products would rejoin if every collision of hard spheres 5 Å across did so, and at most kT/h. A barrier to rejoining, a change of spin or the need to line up makes the real rate lower, perhaps by powers of ten. It's the forward rate alone, in the high-pressure limit, so a small molecule at a reactor's pressure can be far slower, and a surface far faster. The rates aren't checked against measurements, and an error of 10 kJ/mol changes one 8-fold at 300 °C. The methods share their entropies, whose error can be tenfold too, and isn't in the spread.", "200 °C": {"log10_of_the_rate_per_s": {"ωB97M-V": -40.2, "PBE0-D3(BJ)": -38.6, "r²SCAN-D4": -39.6, "ωB97M(2)": -40.3, "CCSD(T)": -40.1}, "spread_across_methods_in_powers_of_ten": 1.7, "in_ωB97M-V": {"set_by": "the products' parting", "ΔH_kJ_per_mol": 520, "log10_of_the_prefactor_of_exp(−ΔH/RT)_per_s": 17.2}}, "300 °C": {"log10_of_the_rate_per_s": {"ωB97M-V": -30.2, "PBE0-D3(BJ)": -28.9, "r²SCAN-D4": -29.7, "ωB97M(2)": -30.3, "CCSD(T)": -30.1}, "spread_across_methods_in_powers_of_ten": 1.4, "in_ωB97M-V": {"set_by": "the products' parting", "ΔH_kJ_per_mol": 520, "log10_of_the_prefactor_of_exp(−ΔH/RT)_per_s": 17.2}}, "400 °C": {"log10_of_the_rate_per_s": {"ωB97M-V": -23.1, "PBE0-D3(BJ)": -22.0, "r²SCAN-D4": -22.7, "ωB97M(2)": -23.2, "CCSD(T)": -23.1}, "spread_across_methods_in_powers_of_ten": 1.2, "in_ωB97M-V": {"set_by": "the products' parting", "ΔH_kJ_per_mol": 520, "log10_of_the_prefactor_of_exp(−ΔH/RT)_per_s": 17.2}}}, "species": [{"species": "SnMe3F", "name": "fluorotrimethyltin", "formula": "C3H9FSn", "spin": "singlet", "starts_relaxed": {"by the learned potential": 16, "by DFT, until clearly higher": 1}, "in_PBE0-D3(BJ)": {"bonds_to_the_centre": [{"ligand": "Me", "count": 3, "distances_Å": {"Sn–C": 2.132}, "bond_order": 0.87, "relaxed_force_constant_N_per_m": 221, "ligand's_intrinsic_charge_e": -0.28}, {"ligand": "F", "count": 1, "distances_Å": {"Sn–F": 1.945}, "bond_order": 0.57, "relaxed_force_constant_N_per_m": 328, "ligand's_intrinsic_charge_e": -0.63}], "angles_degrees": {"C–Sn–C": [115], "C–Sn–F": [104]}, "centre's_charge_e": {"intrinsic": 1.47, "Bader": 1.84}, "dipole_moment_D": 3.24, "highest_filled_level_eV": -8.1, "orbital_gap_eV": 7.56, "zero_point_energy_kJ_per_mol": 287.9, "entropy_at_298_K_J_per_mol_K": 397, "strongest_harmonic_infrared_bands_[cm⁻¹,km/mol]": [[161, 32], [548, 63], [584, 86], [721, 36], [787, 152]], "atoms_Å": "Sn 0.000 0.000 0.000; C 1.853 -1.055 -0.023; H 1.681 -2.097 0.242; H 2.533 -0.611 0.702; H 2.308 -1.010 -1.013; C 0.176 2.116 -0.201; H 0.880 2.495 0.539; H -0.796 2.579 -0.036; H 0.531 2.378 -1.197; C -1.541 -0.882 -1.181; H -2.483 -0.368 -0.994; H -1.651 -1.931 -0.910; H -1.302 -0.812 -2.242; F -0.634 -0.232 1.824"}}, {"species": "SnMe3", "name": "trimethyltin", "formula": "C3H9Sn", "spin": "doublet", "⟨S²⟩_in_ωB97M-V": 0.752, "starts_relaxed": {"by the learned potential": 16, "by DFT, until clearly higher": 1}, "in_PBE0-D3(BJ)": {"bonds_to_the_centre": [{"ligand": "Me", "count": 3, "distances_Å": {"Sn–C": 2.164}, "bond_order": 0.91, "relaxed_force_constant_N_per_m": 194, "ligand's_intrinsic_charge_e": -0.28}], "angles_degrees": {"C–Sn–C": [108]}, "centre's_charge_e": {"intrinsic": 0.84, "Bader": 1.14}, "centre's_intrinsic_spin_population": 0.81, "dipole_moment_D": 0.38, "highest_filled_level_eV": -5.3, "orbital_gap_eV": 2.93, "zero_point_energy_kJ_per_mol": 280.2, "entropy_at_298_K_J_per_mol_K": 373, "strongest_harmonic_infrared_bands_[cm⁻¹,km/mol]": [[513, 70], [776, 134], [3052, 39], [3145, 23], [3166, 16]], "atoms_Å": "Sn 0.000 0.000 0.000; C 1.465 -0.328 1.559; H 2.473 -0.183 1.174; H 1.284 0.391 2.361; H 1.377 -1.337 1.961; C -1.965 -0.223 0.880; H -2.063 0.494 1.698; H -2.096 -1.230 1.273; H -2.740 -0.026 0.140; C 0.196 2.050 -0.667; H -0.552 2.279 -1.426; H 0.046 2.709 0.191; H 1.188 2.225 -1.080"}}, {"species": "F", "name": "fluorine atom", "formula": "F", "smiles": "[F]", "spin": "doublet", "⟨S²⟩_in_ωB97M-V": 0.752}], "run_times": ["search over shapes, conformers and spins, with the learned potential OrbMol-v2, 2 runs (13 to 14 atoms): 44 to 52 s each on 4 vCPUs (AMD EPYC).", "PBE0-D3(BJ) relaxations and vibrations, in the DFT code, 3 runs (1 to 14 atoms): 4 to 248 s each on 4 vCPUs (AMD EPYC).", "single points in four functionals, with PBE0's charges and bond orders, in the DFT code, 3 runs (1 to 14 atoms): 3 to 107 s each on 4 vCPUs (AMD EPYC).", "PBE0 single points without and with spin–orbit coupling, in the DFT code, 3 runs (2 to 14 atoms): 3 to 35 s each on 4 vCPUs (AMD EPYC).", "CCSD(T) in a triple-zeta basis, and MP2 in a quadruple-zeta one, in the DFT code, 2 runs (13 to 14 atoms): 73 to 183 s each on 16 vCPUs (AMD EPYC).", "CCSD(T) in a triple-zeta basis, and MP2 in a quadruple-zeta one, in the DFT code (1 atoms): 4 s on 4 vCPUs (AMD EPYC).", "PBE0-D3(BJ) single points of the two unrelaxed fragments, in the DFT code (13 atoms): 8 s on 4 vCPUs (AMD EPYC)."]}